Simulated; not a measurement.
{"formula": "C8H6N6O5", "space_group": "P-1", "property": "band gap", "method": {"name": "HSE06, without phonons or spin–orbit coupling, but for the values that name the coupling", "program": "dft", "known_error": ""}, "notes": ["HSE06's band edges were sought on its k-mesh, at points where the ground state's bands lie at or near their edges, and where its own levels pointed to a narrower gap. So a place that symmetry doesn't fix is usually taken from those bands, and is only rough.", "Coordinates of k are in the reciprocal axes of the conventional cell."], "structure": {"cell": {"a": 6.81, "b": 8.408, "c": 10.165, "alpha": 84.6, "beta": 74.84, "gamma": 62.98}, "sites": [["C", "2i", 0.1449, 0.1446, 0.1828], ["C", "2i", 0.1536, 0.5549, 0.7209], ["C", "2i", 0.178, 0.0398, 0.2988], ["C", "2i", 0.1998, 0.0705, 0.0546], ["C", "2i", 0.2601, 0.1878, 0.4484], ["C", "2i", 0.2631, 0.8549, 0.2791], ["C", "2i", 0.2813, 0.887, 0.0428], ["C", "2i", 0.3111, 0.777, 0.1533], ["H", "2i", 0.1687, 0.1554, 0.9677], ["H", "2i", 0.209, 0.2145, 0.5577], ["H", "2i", 0.234, 0.3112, 0.3939], ["H", "2i", 0.2659, 0.597, 0.6473], ["H", "2i", 0.3746, 0.6344, 0.1416], ["H", "2i", 0.4369, 0.0898, 0.4171], ["O", "2i", 0.1167, 0.1144, 0.4223], ["O", "2i", 0.288, 0.5981, 0.3893], ["O", "2i", 0.3226, 0.9054, 0.8108], ["O", "2i", 0.3676, 0.7752, 0.4829], ["O", "2i", 0.3554, 0.6548, 0.9048], ["N", "2i", -0.0008, 0.4059, 0.8488], ["N", "2i", 0.0454, 0.3324, 0.1981], ["N", "2i", 0.1401, 0.43, 0.1177], ["N", "2i", 0.1841, 0.3908, 0.7492], ["N", "2i", 0.3086, 0.735, 0.3929], ["N", "2i", 0.3249, 0.8094, 0.9097]], "relaxed_in": "r²SCAN+rVV10", "starting_structure": "a measured one from the Crystallography Open Database"}, "values": {"band_gap_eV": 3.83, "gap_type": "indirect", "valence_top_at": "Γ", "conduction_bottom_at": "zone-boundary point k = (0, 0, 0.5)", "least_direct_gap_eV": 3.88, "least_direct_gap_at": "near k = (0, 0.01, 0.32)", "band_gap_with_spin_orbit_eV": 3.83}, "ground_state": {"method": "r²SCAN+rVV10", "program": "dft", "energy_above_hull_meV_per_atom": 567, "band_gap_eV": 2.83, "magnetic_order": "none"}, "notes_on_the_results": {"notes": ["Spin–orbit coupling doesn't change the gap in r²SCAN on this structure, and so is taken not to change HSE06's.", "The remaining notes are on the crystal's structure and ground state.", "Its volume ends 6% smaller than in the measured structure from which it began. The calculation leaves out thermal and zero-point expansion."]}, "run_times": {"this_property": ["HSE06 single point with band energies (50 atoms, 24 k-points, bands at 6 k-points): 20 s on 32 vCPUs (AMD EPYC).", "r²SCAN single point, 2 runs (50 atoms): 5 s (24 k-points) and 28 s (90 k-points) on 16 vCPUs.", "r²SCAN single point with band energies, 2 runs (50 atoms, 24 k-points): 10 s (bands at 29 k-points) and 13 s (bands at 93 k-points) on 16 vCPUs (AMD EPYC).", "r²SCAN+SOC single point with band energies (50 atoms, 24 k-points, with a search for the band edges over many further k-points): 20 s on 16 vCPUs (AMD EPYC).", "Together these used 31 vCPU-minutes.", "Of these, the runs added for a study of the band edges with spin–orbit coupling (methods run: r²SCAN, r²SCAN+SOC) used 20 vCPU-minutes.", "A calculation may also rest on runs that weren't added for it."]}}